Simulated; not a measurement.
{"formula": "K2Np3O8(SeO3)2", "space_group": "P-1", "property": "refractive index and optical absorption", "method": {"name": "r²SCAN by independent particles, moved to HSE06's gap, without excitons, local fields, phonons or spin–orbit coupling", "program": "dft", "known_error": "We have no test on magnets, and in our tests on 54 other crystals with direct gaps over 1.2 eV, it missed the refractive index measured below the gap by 3% on average."}, "notes": ["Spin–orbit coupling, which is left out, splits a partly filled f shell, and may change the gap and this spectrum markedly.", "The onsets share the error of HSE06's gap. We have no test on such magnets, and in our tests on four magnetic dioxides of actinides HSE06 missed the measured gap by 0.3 eV on average.", "The remaining notes are on the crystal's structure and ground state.", "A partly filled 5f shell has several states in r²SCAN, and a calculation can end in one that is up to 0.1 eV per atom above the lowest, with another gap and another ranking of the magnetic orders.", "The ground state's moments on neptunium are the spins alone, without the orbital moments that spin–orbit coupling brings. The real moments on neptunium, and their order, may be quite different, or they may vanish.", "r²SCAN puts the filled 5f levels of neptunium too high and the empty ones too low, so the real gap may be much wider than r²SCAN's, as it was by 1.5 to 2 eV in our tests of three dioxides.", "With spin–orbit coupling a gap in r²SCAN is usually too narrow, so it needn't be nearer the real one than the gap without.", "r²SCAN can choose the wrong magnetic order, or give one to a crystal that really has none."], "caution": "Some of these results are doubtful; see the notes after them.", "structure": {"cell": {"a": 7.002, "b": 6.889, "c": 8.149, "alpha": 105.5, "beta": 102.2, "gamma": 101.06}, "sites": [["K", "2i", 0.2893, 0.6208, 0.1558], ["Np", "1a", 0, 0, 0], ["Np", "2i", 0.4095, 0.8211, 0.7701], ["Se", "2i", 0.1584, 0.3146, 0.4448], ["O", "2i", 0.045, 0.7333, 0.733], ["O", "2i", 0.0501, 0.2189, 0.9229], ["O", "2i", 0.2623, 0.5715, 0.4815], ["O", "2i", 0.3134, 0.9727, 0.0148], ["O", "2i", 0.2903, 0.1936, 0.3165], ["O", "2i", 0.3891, 0.0299, 0.6839], ["O", "2i", 0.4247, 0.6048, 0.8497]], "relaxed_in": "r²SCAN", "starting_structure": "a guess, made by putting other elements into another crystal's structure, and relaxing or resizing it with learned potentials"}, "values": {"refractive_index_at_long_wavelengths": 1.84, "electronic_permittivity": 3.37, "refractive_index_at_589_nm": 1.88, "refractive_index_at_589_nm_by_polarisation": {"at 4° from c": 1.81, "at 45° from b": 1.9, "at 28° from a": 1.93}, "birefringence_at_long_wavelengths": 0.101, "birefringence_at_589_nm": 0.111, "abbe_number": 25, "onset_of_direct_absorption_at_1_per_μm_eV": 3.46, "onset_above_band_gap_eV": 0.1, "onset_of_direct_absorption_at_10_per_μm_eV": 4.49, "direct_absorption_at_589_nm_per_μm": 0, "efficiency_of_an_ideal_solar_cell_0.5_μm_thick_by_direct_absorption_percent": 1.3}, "ground_state": {"method": "r²SCAN", "program": "dft", "energy_above_hull_meV_per_atom": 0, "magnetic_order": "antiferromagnetic"}, "notes_on_the_results": {"notes": ["Every transition is moved up by 2.28 eV, which makes the least direct gap 3.37 eV, as in HSE06. That is also its band gap, to within 0.02 eV.", "The transition across r²SCAN's least direct gap is forbidden or nearly so: its Kane energy 2|p|²/m is under 0.01 eV. No transition at that point up to 3.0 eV higher has a mean Kane energy of 1 eV.", "Some polarisation reaches 1 per μm at 3.37 eV, and at 4.88 eV all of them do, a spread of 1.51 eV. The first polarisation lies at 47° from c and the last at 26° from b, 86° apart. In between, the strongest absorption falls back to 0.41 per μm, at 4.04 eV.", "Up to 10 eV, the mean ε₂, smoothed by 0.1 eV, has 5 peaks, of which the lowest in energy and the most prominent are 0.32 at 3.7 eV, 2.7 at 4.6 eV, 2.2 at 5.3 eV and 3.2 at 9.1 eV.", "The shift exceeds the gap that it corrects, so the strength of the absorption near the edge is uncertain. Where that absorption is strong, the index is uncertain too, even at long wavelengths. In a magnet one shift for all transitions is crude, and those within an ion's own shell, which colour many such crystals, are missing. Local fields, which are strong in a molecule or a molecular ion, would lower the index most along its bonds, and can halve the birefringence. With Np, spin–orbit coupling could lower the edge by anything from almost nothing to about 1.2 eV, and no value from this spectrum is corrected for that. If p, d or f levels of Np form a band edge, spin–orbit coupling mixes them, which can brighten a weak or forbidden transition, though not one that parity forbids, and can shrink the spread between polarisations. r²SCAN misplaces the f levels of Np, so the transitions from or to them are unreliable.", "The remaining notes are on the crystal's structure and ground state.", "The crystal's relaxation moved far from the starting structure.", "The ground state's band edges weren't searched for again with spin–orbit coupling, so its gap with that may be too wide."]}, "run_times": {"this_property": ["HSE06 single point with band energies, 2 runs (42 atoms, 12 k-points, bands at 8 k-points, spin-polarised): 26 to 35 min each on 32 vCPUs (Intel Xeon).", "PBEsol+U single point, 2 runs (42 atoms, 4 k-points, spin-polarised): 44 s to 2.5 min each on 4 vCPUs (Intel Xeon).", "PBEsol+U search for the lowest filling of the orbitals (42 atoms, 4 k-points, spin-polarised, light settings): 5.8 min on 4 vCPUs (Intel Xeon).", "r²SCAN single point with independent-particle optics, 2 runs (42 atoms, 60 k-points, spin-polarised): 3.4 min (1 k-point for the optics, 128 empty bands) and 2.6 h (215 empty bands, k·p interpolation between the k-points) on 16 vCPUs (Intel Xeon).", "Together these used 77 vCPU-hours."]}}